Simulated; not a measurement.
{"material": "amorphous Si₆₂B₃₈ oxynitride with 54% N", "family": "silicate glasses and oxynitrides", "design": {"base": "B", "second": "Si", "second_percent": 62, "third": null, "third_percent": 0, "fourth": null, "fourth_percent": 0, "nitrogen": 54}, "nominal_atomic_percent": {"B": 15.67, "N": 31.73, "O": 27.03, "Si": 25.56}, "method": "One cell of this glass, which learned potentials quenched from the melt and DFT then relaxed. One cell's values scatter about the glass's. Springs kept the hot anions from pairing. So fast a quench leaves more disorder than a real glass has, and the composition may really crystallise or unmix. VASP then calculated the cells in r²SCAN+rVV10 at one k-point, without spin. A cell counts as relaxed if no force is over 0.15 eV/Å. A learned potential proposes how the ions follow a strain or a field, and directions in which it slides are pinned. That can leave one cell's modulus a fifth too high. The moduli are Voigt's averages, an upper bound. Neighbours are counted within 1.32 times the cation's usual distance to its three nearest anions, and their means are over the cations. The mean bond length averages each kind of bond's median. The formation energy is from the elements' crystals and molecules, whose runs had their own cutoff and k-meshes, with no correction. The electrons' responses are plain r²SCAN's. The spectrum is of independent electrons on a finer mesh, with the empty bands raised by HSE06's shift. Tauc's line is fitted where α is 30,000 to 200,000 per cm, and no gap is given where it ends well below the cells' lowest transitions. The index is at 633 nm, from ε∞ in a finite field, with that spectrum's dispersion.", "check_against_measurements": {"summary": "Against measurements on dense films and bulk glasses of oxides and oxynitrides, this method's mean error, and its root-mean-square error in a change, were: density 1% low and 5% (45 cases); Young's modulus 18% low and 21% (29 cases); index 1% high and 3% (34 cases); dielectric constant κ 3% low and 37% (76 cases); Tauc gap 13% low and 23% (31 cases, and 1 with no value). Over amorphous materials of all sorts, they were 1% high and 2% for 50 bond lengths, and 1% high and 13% for 53 coordination numbers. No formation energy or thermal conductivity was compared.", "properties": {"density": {"bar": "met", "least_change_taken_as_resolved": "12%"}, "Young's modulus": {"bar": "missed, with an error in a change of 21% (23% among films), against a bar of 11% and 64% for predicting no change", "least_change_taken_as_resolved": "26%"}, "refractive index": {"bar": "missed, with an error in a change of 4.1% among films, against a bar of 3.5% and 19% for predicting no change", "least_change_taken_as_resolved": "7%"}, "dielectric constant κ": {"bar": "missed, with an error in a change of 37% (45% among films), against a bar of 15% and 90% for predicting no change", "least_change_taken_as_resolved": "57%"}, "Tauc gap": {"bar": "missed, with an error in a change of 23%, against a bar of 9% and 39% for predicting no change", "least_change_taken_as_resolved": "26%"}, "mean bond length": {"bar": "missed, with an error in a change of 2.7% among films, against a bar of 2% and 22% for predicting no change", "least_change_taken_as_resolved": "4%"}, "mean coordination number": {"bar": "missed, with an error in a change of 13% (15% among films), against a bar of 10% and 69% for predicting no change", "least_change_taken_as_resolved": "17%"}}}, "caution": "Some of these results are doubtful; see the notes after them.", "atoms_in_the_cell": {"B": 15, "N": 31, "O": 26, "Si": 25}, "density_g_per_cm3": 2.693, "youngs_modulus_gpa": 159.019, "mean_coordination": 3.625, "mean_bond_length_angstrom": 1.614, "formation_energy_ev_per_atom": -1.748, "static_dielectric_constant": 6.031, "refractive_index": 1.797, "tauc_gap_ev": 5.402, "bulk_modulus_gpa": 113.747, "shear_modulus_gpa": 62.754, "electronic_dielectric_constant": 3.161, "hse06_gap_between_levels_at_gamma_ev": 5.033, "failures": [], "structure_from_the_learned_potential": {"cubic_cell_side_angstrom": 10.189, "positions_angstrom": {"B": [[0.566, 6.666, 4.402], [8.222, 8.934, 9.92], [6.59, 7.212, 1.97], [0.114, 7.493, 9.843], [9.1, 0.84, 6.778], [6.634, 1.056, 7.126], [10.14, 0.348, 2.985], [0.493, 1.759, 6.21], [5.242, 2.087, 1.106], [1.854, 3.041, 4.347], [8.57, 3.244, 6.288], [2.931, 9.996, 7.089], [4.548, 3.611, 3.077], [3.617, 1.999, 3.185], [3.526, 3.781, 0.392]], "N": [[2.69, 8.554, 2.943], [7.867, 4.789, 0.475], [3.542, 0.808, 8.043], [6.794, 9.176, 9.738], [7.395, 6.371, 2.772], [4.14, 7.954, 9.908], [0.864, 7.635, 5.542], [1.546, 6.06, 3.455], [7.807, 0.25, 6.779], [9.114, 1.348, 3.205], [5.487, 4.694, 2.921], [6.705, 6.146, 5.407], [7.901, 3.379, 2.737], [7.587, 8.57, 4.55], [6.091, 8.533, 2.128], [6.159, 6.695, 0.635], [4.294, 2.487, 0.065], [0.579, 6.912, 8.583], [4.701, 3.421, 7.715], [3.938, 4.97, 9.817], [0.216, 0.319, 6.419], [9.454, 2.264, 6.857], [8.772, 0.123, 9.885], [6.264, 1.341, 8.472], [0.8, 3.43, 3.437], [8.796, 7.609, 10.024], [0.53, 0.144, 1.699], [2.686, 9.763, 5.661], [6.608, 1.554, 0.977], [3.245, 3.22, 3.855], [4.778, 2.365, 2.435]], "O": [[1.51, 2.357, 5.51], [2.524, 3.907, 1.336], [3.579, 6.267, 1.829], [7.368, 3.61, 6.857], [8.877, 3.683, 5.047], [4.685, 6.078, 7.34], [0.147, 4.958, 1.37], [5.905, 1.657, 6.112], [6.229, 8.252, 6.946], [2.772, 9.948, 0.496], [4.146, 6.561, 4.355], [2.316, 4.792, 7.766], [5.125, 4.156, 5.348], [1.091, 1.092, 9.363], [9.422, 6.348, 4.302], [10.18, 5.455, 6.743], [6.65, 0.735, 3.462], [3.033, 0.805, 3.275], [4.943, 9.348, 4.416], [2.123, 9.234, 7.952], [9.544, 2.472, 0.609], [8.774, 7.906, 6.885], [7.117, 6.125, 8.292], [10.171, 4.254, 9.095], [0.447, 9.73, 3.969], [0.998, 7.948, 0.621]], "Si": [[10.12, 0.976, 0.298], [1.782, 9.13, 1.508], [1.374, 4.634, 2.369], [3.912, 4.858, 8.102], [10.172, 7.1, 6.933], [5.39, 5.494, 4.475], [7.565, 6.288, 9.847], [2.404, 0.142, 9.161], [7.125, 4.756, 2.146], [3.022, 6.893, 3.2], [9.439, 4.065, 0.338], [7.529, 1.695, 2.501], [3.399, 9.656, 4.113], [1.009, 9.352, 5.436], [9.33, 3.007, 3.646], [4.643, 1.994, 8.615], [7.592, 8.842, 6.266], [7.117, 0.674, 9.788], [6.193, 6.625, 7.036], [5.82, 3.261, 6.461], [0.814, 5.245, 8.151], [6.346, 9.36, 3.611], [5.575, 8.42, 0.381], [7.874, 6.865, 4.333], [4.263, 6.45, 0.376]]}}, "structure_relaxed_by_dft": {"cubic_cell_side_angstrom": 10.187, "positions_angstrom": {"B": [[0.573, 6.662, 4.411], [8.218, 8.933, 9.919], [6.599, 7.211, 1.969], [0.104, 7.486, 9.851], [9.106, 0.851, 6.803], [6.634, 1.056, 7.116], [10.129, 0.343, 2.989], [0.498, 1.766, 6.242], [5.235, 2.094, 1.107], [1.856, 3.048, 4.363], [8.571, 3.248, 6.305], [2.937, 9.98, 7.09], [4.55, 3.628, 3.081], [3.629, 2.01, 3.191], [3.521, 3.783, 0.387]], "N": [[2.684, 8.551, 2.954], [7.866, 4.789, 0.47], [3.55, 0.79, 8.055], [6.789, 9.182, 9.733], [7.411, 6.377, 2.765], [4.146, 7.958, 9.874], [0.869, 7.635, 5.548], [1.549, 6.049, 3.466], [7.81, 0.256, 6.782], [9.102, 1.341, 3.19], [5.491, 4.716, 2.906], [6.71, 6.149, 5.396], [7.898, 3.381, 2.732], [7.588, 8.575, 4.54], [6.09, 8.528, 2.126], [6.164, 6.702, 0.625], [4.296, 2.494, 0.058], [0.56, 6.901, 8.585], [4.688, 3.417, 7.696], [3.924, 4.975, 9.8], [0.223, 0.323, 6.445], [9.455, 2.275, 6.895], [8.772, 0.127, 9.884], [6.267, 1.35, 8.464], [0.802, 3.418, 3.435], [8.788, 7.604, 10.032], [0.529, 0.138, 1.704], [2.687, 9.772, 5.666], [6.605, 1.559, 0.971], [3.246, 3.228, 3.864], [4.788, 2.386, 2.438]], "O": [[1.504, 2.368, 5.527], [2.526, 3.908, 1.34], [3.558, 6.282, 1.811], [7.357, 3.617, 6.854], [8.872, 3.659, 5.051], [4.682, 6.075, 7.318], [0.14, 4.954, 1.377], [5.902, 1.657, 6.097], [6.229, 8.258, 6.936], [2.79, 9.922, 0.512], [4.141, 6.555, 4.351], [2.308, 4.78, 7.753], [5.138, 4.159, 5.327], [1.108, 1.069, 9.372], [9.424, 6.351, 4.308], [10.172, 5.447, 6.734], [6.634, 0.738, 3.462], [3.064, 0.806, 3.279], [4.942, 9.33, 4.421], [2.127, 9.205, 7.957], [9.55, 2.468, 0.611], [8.772, 7.905, 6.876], [7.111, 6.13, 8.279], [10.175, 4.248, 9.098], [0.449, 9.734, 3.978], [0.995, 7.934, 0.632]], "Si": [[10.124, 0.97, 0.3], [1.778, 9.119, 1.52], [1.376, 4.625, 2.373], [3.905, 4.857, 8.084], [10.173, 7.099, 6.934], [5.398, 5.505, 4.462], [7.564, 6.286, 9.833], [2.419, 0.112, 9.169], [7.127, 4.763, 2.143], [3.017, 6.89, 3.2], [9.436, 4.06, 0.34], [7.515, 1.698, 2.503], [3.399, 9.654, 4.122], [1.007, 9.358, 5.451], [9.326, 3.0, 3.645], [4.643, 1.993, 8.609], [7.596, 8.853, 6.259], [7.118, 0.677, 9.778], [6.188, 6.631, 7.019], [5.813, 3.26, 6.448], [0.808, 5.239, 8.145], [6.341, 9.357, 3.607], [5.58, 8.405, 0.373], [7.883, 6.871, 4.326], [4.24, 6.457, 0.357]]}}, "notes_on_the_results": {"known_limit": "Over the 6 cells of amorphous Si₆₂B₃₈ oxynitride with 54% N, 9 of the 94 B atoms have only two neighbours. The learned potential's fast quench often leaves such atoms, so boron's coordination here, and the properties that depend on it, needn't be a real glass's."}, "run_times": ["melt and quench on the learned potential PET-MAD-S 1.6 (with VASP's single points, to correct its pressure), 6 runs (97 to 102 atoms): 6,921 to 7,975 s each on 4 vCPUs (AMD EPYC).", "r²SCAN+rVV10 relaxation in VASP, 6 runs (97 to 102 atoms): 321 to 568 s each on 16 vCPUs (AMD EPYC, Intel Xeon).", "r²SCAN response to a field in VASP, 4 runs (97 to 102 atoms): 388 to 1,581 s each on 16 vCPUs (AMD EPYC, Intel Xeon).", "r²SCAN+rVV10 force constants in VASP, 4 runs (97 to 102 atoms): 354 to 628 s each on 16 vCPUs (AMD EPYC, Intel Xeon).", "r²SCAN+rVV10 elastic constants in VASP, 6 runs (97 to 102 atoms): 450 to 1,198 s each on 16 vCPUs (AMD EPYC, Intel Xeon).", "HSE06 levels in VASP, 4 runs (97 to 102 atoms): 54 to 188 s each on 16 vCPUs (AMD EPYC, Intel Xeon).", "r²SCAN optical spectrum in VASP, 4 runs (97 to 102 atoms): 356 to 721 s each on 16 vCPUs (AMD EPYC)."]}